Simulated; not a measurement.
{"formula": "CsMgSbCl6", "space_group": "P312", "property": "refractive index and optical absorption", "method": {"name": "r²SCAN with spin–orbit coupling, by independent particles, with the shift that would give HSE06's gap without the coupling, and without excitons, local fields or phonons", "program": "dft", "known_error": "In our tests it missed 15 measured gaps of compounds of Tl, Pb or Bi by 0.4 eV on average, mostly too low, and eight refractive indices were 4% too high."}, "notes": ["Each transition is smeared by 0.1 eV, which limits how well an onset is placed.", "The onsets rest on HSE06's gap, which is too narrow in such halides, and leave out excitons, which lower a real edge and so take back part of that error. In our tests on five, that gap lay from 1.5 eV under the measured edge of absorption to 0.3 above it.", "The remaining notes are on the crystal's structure and ground state.", "The gap of a halide in r²SCAN+rVV10 is typically 25 to 35% too narrow, by our tests.", "With spin–orbit coupling a gap in r²SCAN+rVV10 is usually too narrow, so it needn't be nearer the real one than the gap without."], "structure": {"cell": {"a": 6.698, "c": 7.69}, "sites": [["Cs", "1a", 0, 0, 0], ["Mg", "1d", "1/3", "2/3", 0.5], ["Sb", "1f", "2/3", "1/3", 0.5], ["Cl", "6l", 0.0174, 0.3783, 0.6918]], "relaxed_in": "r²SCAN+rVV10", "starting_structure": "a calculated one from the Alexandria database"}, "values": {"refractive_index_at_long_wavelengths": 1.8, "electronic_permittivity": 3.24, "refractive_index_at_589_nm": 1.86, "refractive_index_at_589_nm_by_polarisation": {"across c": 1.87, "along c": 1.84}, "birefringence_at_long_wavelengths": 0.028, "birefringence_at_589_nm": 0.032, "abbe_number": 17, "onset_of_direct_absorption_at_1_per_μm_eV": 4.1, "onset_above_band_gap_eV": 0.02, "onset_of_direct_absorption_at_10_per_μm_eV": 4.12, "direct_absorption_at_589_nm_per_μm": 0, "efficiency_of_an_ideal_solar_cell_0.5_μm_thick_by_direct_absorption_percent": 0.0}, "ground_state": {"method": "r²SCAN+rVV10", "program": "dft", "energy_above_hull_meV_per_atom": 56, "magnetic_order": "none"}, "notes_on_the_results": {"notes": ["Every transition is moved up by 0.54 eV, which without the coupling would make the least direct gap 4.44 eV, as in HSE06. The coupling narrows r²SCAN's least direct gap by 0.34 eV, to 3.55 eV, which the shift makes 4.10 eV. It narrows r²SCAN's band gap by 0.27 eV, and the same change turns the 4.34 eV in HSE06 into 4.08 eV.", "Up to 11 eV, the mean ε₂, smoothed by 0.1 eV, has peaks of 3.2 at 4.3 eV, 4.8 at 4.9 eV, 4.1 at 6.4 eV and 4.1 at 10.6 eV.", "Without the coupling, by the same functional and shift, absorption would reach 1 per μm at 4.44 eV, which is 0.10 eV above its band gap of 4.34 eV; the index at 589 nm would be 1.85; the Abbe number would be 18.3; a film's efficiency would be 0.0%."]}, "run_times": {"this_property": ["r²SCAN single point, 2 runs (9 atoms): 6 s (48 k-points) and 15 s (150 k-points) on 4 vCPUs.", "r²SCAN single point with band energies, 2 runs (9 atoms, 48 k-points): 11 s (bands at 34 k-points) and 13 s (bands at 17 k-points) on 4 vCPUs.", "HSE06 single point with band energies (9 atoms, 3×3×3 k-mesh, bands at 6 k-points): 29 s on 16 vCPUs (Intel Xeon).", "r²SCAN+SOC single point with band energies (9 atoms, 48 k-points, with a search for the band edges over many further k-points): 20 s on 16 vCPUs (Intel Xeon).", "r²SCAN+SOC single point with independent-particle optics (9 atoms, 81 k-points, 5,184-point k-mesh for the optics, 180 bands): 8.2 min on 16 vCPUs (Intel Xeon).", "r²SCAN single point with independent-particle optics (9 atoms, 81 k-points, 5,184-point k-mesh for the optics, 90 bands): 2.0 min on 16 vCPUs (Intel Xeon).", "r²SCAN single point with independent-particle optics (9 atoms, 81 k-points, 90 bands, k·p interpolation between the k-points): 48 s on 4 vCPUs (Intel Xeon).", "Together these used 3.0 vCPU-hours."]}}